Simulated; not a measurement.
{"formula": "HfTiNi4Al2", "space_group": "P4/mmm", "property": "electric field gradients and quadrupole couplings", "method": {"name": "r²SCAN", "program": "our DFT code", "known_error": "In our tests on 74 crystals, 83 quadrupole couplings of various elements lay typically 10% from the measured ones, and within 25% four times in five, though small ones can be far off."}, "notes": ["The gradients are for atoms at rest. Vzz is the tensor's principal value of largest size. A coupling is the size of eQVzz/h, for the isotope's tabulated quadrupole moment Q (Stone, IAEA, INDC(NDS)-0833, 2021). A site's number counts its element's sites in the structure's order.", "Spin–orbit coupling is left out, which can move the gradients at and beside Hf. In our tests it moved some heavy elements' by next to nothing, and Bi's in Bi₂Se₃ by over half.", "The gradient at Ni is less sure than the known error says. In our repeats of gradients over 0.3 × 10²¹ V/m² that passed our other checks, our DFT code's and VASP's sizes differed by over a quarter at 17 of 48 sites of Ni and 12 of 44 of Ir, against 4% of all others."], "caution": "Some of these results are doubtful; see the notes after them.", "values": {"sites": {"Hf": {"Vzz_1e21_V_per_m2": -2.36, "asymmetry": 0.0, "isotope": "177Hf", "quadrupole_coupling_size_MHz": 192, "highest_NQR_line_MHz": 41.2}, "Ti": {"Vzz_1e21_V_per_m2": 0.86, "asymmetry": 0.0, "isotope": "49Ti", "quadrupole_coupling_size_MHz": 5.12, "highest_NQR_line_MHz": 1.1}, "Ni": {"Vzz_1e21_V_per_m2": -0.36, "asymmetry": 0.43, "isotope": "61Ni", "quadrupole_coupling_size_MHz": 1.42, "highest_NQR_line_MHz": 0.731}, "Al1": {"Vzz_1e21_V_per_m2": -0.06, "asymmetry": 0.0, "Vzz_axis": "along c", "isotope": "27Al", "quadrupole_coupling_size_MHz": 0.219, "highest_NQR_line_MHz": 0.066}, "Al2": {"Vzz_1e21_V_per_m2": 0.2, "asymmetry": 0.0, "Vzz_axis": "along c", "isotope": "27Al", "quadrupole_coupling_size_MHz": 0.699, "highest_NQR_line_MHz": 0.21}}}, "structure": {"cell": {"a": 4.194, "c": 5.98}, "sites": [["Hf", "1a", 0, 0, 0], ["Ti", "1d", 0.5, 0.5, 0.5], ["Ni", "4i", 0, 0.5, 0.2647], ["Al", "1b", 0, 0, 0.5], ["Al", "1c", 0.5, 0.5, 0]], "relaxed_in": "r²SCAN", "starting_structure": "a calculated one from the Open Quantum Materials Database"}, "ground_state": {"method": "r²SCAN", "program": "our DFT code", "energy_above_hull_meV_per_atom": 10, "magnetic_order": "none"}, "notes_on_the_results": {"notes": ["By Löwdin's projections, Al1's p orbital along the axis of Vzz holds 0.93 electrons, and the two across it 0.94 each on average; Al2's p orbital along the axis of Vzz holds 0.93 electrons, and the two across it 0.92 each on average. These counts move charge from anions to cations, so they compare only between sites with like neighbours, and to about 0.03 electron. In our tests an imbalance of under 0.2 electron followed the gradient poorly.", "At Hf, Ti and Ni, a coarser mesh of k-points may change the gradient by up to a quarter, or by 0.04 × 10²¹ V/m² where it is small."]}, "run_times": {"this_property": ["Our DFT code, r²SCAN single point with electric field gradients (8 atoms, 3,600 k-points): 20 s on 16 vCPUs (AMD EPYC).", "Our DFT code, r²SCAN single point with electric field gradients (8 atoms, 1,694 k-points): 28 s on 4 vCPUs (AMD EPYC).", "Our DFT code, r²SCAN single point (8 atoms, 810 k-points): 21 s on 4 vCPUs (AMD EPYC).", "Together these used 8.6 vCPU-minutes."]}}